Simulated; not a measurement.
{"formula": "VP4", "space_group": "C2/c", "property": "electronic permittivity and Born charges", "method": {"name": "HSE06 perturbation theory, with the ions held, on the structure from r²SCAN, in its magnetic order", "program": "dft", "known_error": "In our tests of HSE06 on 15 magnetic insulators, beside four in which it gave no value or didn't finish, the electronic permittivity was typically 6% from the measured one, and no crystal's mean error was much over 10%, except in two compounds of Eu, whose values were 20 and 51% too high."}, "notes": ["The structure's stability wasn't tested in HSE06.", "The remaining notes are on the crystal's structure and ground state.", "r²SCAN can choose the wrong magnetic order, or give one to a crystal that really has none."], "caution": "Some of these results are doubtful; see the notes after them.", "structure": {"cell": {"a": 5.308, "b": 11.088, "c": 6.073, "beta": 112.02}, "sites": [["V", "4e", 0, 0.0677, 0.25], ["P", "8f", 0.2227, 0.4111, 0.3227], ["P", "8f", 0.223, 0.2705, 0.8136]], "relaxed_in": "r²SCAN", "starting_structure": "a measured one from the Crystallography Open Database"}, "values": {"electronic_permittivity": null, "refractive_index": null, "principal_refractive_indices": null, "birefringence": null, "reflectance_below_the_gap": null, "electronic_polarisability_Å3_per_formula_unit": null, "electronic_permittivity_tensor": null, "born_charges_e": null}, "ground_state": {"method": "r²SCAN", "program": "dft", "energy_above_hull_meV_per_atom": 0, "magnetic_order": "antiferromagnetic"}, "notes_on_the_results": {"notes": ["The numbers that follow are only as calculated, and are too unsure to count as results. The response to a field didn't converge with the k-points of our usual mesh, and a run on a finer one gave no result.", "Electronic permittivity ε∞, with the ions held: 12.87 along b, and from 13.09 to 14.91 in the plane of a and c, with a mean of 13.62. Well below the gap and above the vibrations, the mean gives a refractive index of 3.691, and the birefringence is 0.274.", "Born charges in e, as means over directions: V −1.83 (principal values −2.32, −1.88 and −1.28), P1 +0.32 (principal values −0.17, +0.32 and +0.80), P2 +0.60 (principal values +0.16, +0.62 and +1.01).", "Where the gap without exact exchange is narrow or closed, as it is here, HSE06's electronic permittivity can be far off.", "The remaining notes are on the crystal's structure and ground state.", "Calculated moments can open a gap as narrow as this crystal's in one that is really a metal, as r²SCAN's do in TaSe₂, though a real gap may also be wider."]}, "run_times": {"this_property": ["HSE06 single point (20 atoms, 24 k-points, spin-polarised): 4.3 min on 16 vCPUs (AMD EPYC).", "HSE06 DFPT permittivity and Born charges with their ground state (20 atoms, 24 k-points, spin-polarised): 35 min on 32 vCPUs (AMD EPYC).", "PBEsol+U single point (20 atoms, 24 k-points, spin-polarised): 18 s on 4 vCPUs (AMD EPYC).", "PBEsol+U single point (20 atoms, 126 k-points, spin-polarised): 15 s on 16 vCPUs (AMD EPYC).", "PBEsol+U single point with band energies, 4 runs (20 atoms, 126 k-points, spin-polarised): from 20 s (bands at 17 k-points) to 32 s (bands at 147 k-points) on 16 vCPUs (AMD EPYC), summing to 1.7 min.", "HSE06 DFPT permittivity and Born charges with their ground state, unfinished (20 atoms, 96 k-points, spin-polarised): 10 h on 32 vCPUs (AMD EPYC).", "Together these used 355 vCPU-hours."]}}